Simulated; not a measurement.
{"material": "amorphous SiO₂/largely crystalline HfO₂ with an oxide layer of 50% Li and 50% P", "family": "dipole layers between amorphous silica and largely crystalline hafnia", "design": {"dopant": "Li", "codopant": "P", "share": 50}, "added_cations_1e14_per_cm2": {"Li": 3.63, "P": 3.63}, "method": "Learned potentials made this structure. NEP89 quenched the two films, and PET-MAD relaxed them, and then, with every mass set to 25 u, melted the middle of the stack at 5000 K, held it at 3200 K for 4.5 ps, cooled it to 1400 K in 9 ps and then to 100 K, and relaxed it. r²SCAN at 500 eV (PAW, Γ point, dipole correction) then relaxed it for up to 12 steps, towards 0.12 eV/Å. Atoms tagged 0 stayed where the potentials put them, and those tagged 2 moved as one body. The undoped stacks' and crystalline oxides' values were calculated beforehand in the DFT code, with the same PAW files. A threshold shift is the vacuum step of a blank, which is the same stack with a layer of HfO₂, less this stack's. In trials with P alone, no chain of bonds joined the silica to the hafnia in 3 of 16 cells. The shift of such a cell is that of two separate faces with the oxide between them, and not of a bonded gate stack.", "check_against_measurements": "This method missed its check: for six elements, differences between mean shifts were 0.32 V off, where 0.25 was allowed and predicting no change gives 0.44. That supports a large change's direction, and not its size. The other quantities are unchecked. No measured shift was compared for Li. No measured shift was compared for P.", "limits": "There is no silicon channel, gate metal or fixed charge, and the layer was put at the interface by hand. The potentials have no explicit long-range electrostatics. PET-MAD's energies favour large dipoles more than r²SCAN's do, so it probably exaggerates differences between layers. The slab's free faces can set its gap. The melt's height is fixed by an assumed volume for each oxide, which the added thickness mostly repeats.", "note": "This is one small glass. Its step scatters from glass to glass by 0.6 to 1.2 V, depending on the layer, so only the mean of many is a prediction. A state's shares are as the DFT code divides it among the atoms, and another division would give other shares.", "zero_of_the_shifts": "The blank only adds HfO₂ to HfO₂, which should shift nothing, yet its vacuum step lies 0.26 ± 0.05 V from that of the stack with no layer, for an unknown cause. So the zero of these shifts is unsure by about that much, and those from the blank were mostly more negative than the measured ones.", "threshold_shift_of_all_cells_V": {"mean": -0.717, "standard_error": 0.1, "cells": 127, "mean_from_the_stack_with_no_layer": -0.445}, "r2SCAN": {"vacuum_step_hafnia_less_silica_eV": 0.009, "slab_gap_eV": 3.96, "highest_filled_state_shares": {"Si": 0.0, "O": 0.94, "Hf": 0.06, "Li": 0.0, "P": 0.0}, "lowest_empty_state_shares": {"Si": 0.3, "O": 0.68, "Hf": 0.01, "Li": 0.01, "P": 0.0}, "threshold_shift_V": -1.983, "largest_force_left_eV_per_angstrom": 0.085, "dopants": {"Li": {"effective_coordination_number": 2.5, "oxygen_bond_angstrom": 1.899, "share_of_its_oxygens_on_Si": 0.09, "share_of_its_oxygens_on_Hf": 0.55}, "P": {"effective_coordination_number": 3.91, "oxygen_bond_angstrom": 1.539, "share_of_its_oxygens_on_Si": 0.06, "share_of_its_oxygens_on_Hf": 0.62}}, "Si_O_Si_bridges": 47, "oxygens_on_one_Si": 2, "O_O_bonds": 0}, "structure_from_the_learned_potentials": {"cell_angstrom": [10.5, 10.5, 29.0], "elements": "Si Si O O O Si O Si Si O O Si O O Si O O O O O O Si O O Si Si Si Si O O O Si O O O O Si O Si O O O O O Si O O O Si O O Si O Si O O Si O O O Si O Si O O O O O Si O Si O O O O Hf O Hf O Hf O O Hf O Hf Hf O O Hf O O O Hf O Hf O Hf O O O Hf O Hf O Hf Hf O Hf O O O O O O O O O O O O Hf O O O O Hf Hf O O Hf O O O Hf Hf Hf O Hf O O Hf O O O Li O O P Li O P O P O O O O Li O P O O O Li", "tags": "01101100010001111011011010111101100111011111110010010011101000001100010021211111222212222112121221111122111221211121212122121212122221222111221111111111111111111111", "positions_angstrom": [[5.265, 9.789, 6.249], [7.595, 5.734, 9.275], [0.975, 6.149, 13.454], [4.364, 3.748, 6.654], [8.599, 5.069, 10.39], [1.103, 4.682, 12.806], [2.082, 4.79, 7.305], [4.171, 7.804, 8.262], [0.012, 1.104, 6.976], [3.475, 9.817, 11.974], [4.382, 6.175, 7.982], [0.307, 8.926, 5.984], [2.952, 1.602, 7.459], [9.482, 1.524, 13.031], [9.247, 8.75, 11.276], [7.944, 3.581, 13.34], [6.778, 5.699, 12.417], [5.263, 8.869, 7.627], [9.734, 2.527, 10.622], [9.275, 10.363, 11.106], [6.665, 4.502, 8.775], [3.834, 8.311, 11.41], [1.776, 2.923, 9.211], [0.81, 10.486, 6.088], [10.043, 1.212, 11.562], [8.231, 9.89, 6.221], [1.298, 7.618, 12.893], [6.652, 7.139, 11.668], [2.654, 4.238, 12.66], [1.148, 0.898, 11.692], [0.596, 0.721, 8.474], [6.731, 4.063, 12.406], [0.167, 3.749, 13.739], [3.448, 6.298, 5.613], [4.139, 8.991, 5.323], [7.893, 8.158, 11.987], [2.734, 0.673, 11.465], [6.731, 3.215, 10.995], [2.056, 1.378, 8.792], [2.553, 7.443, 11.883], [9.389, 8.139, 9.801], [1.694, 8.51, 14.161], [6.67, 6.81, 10.077], [5.241, 3.746, 13.036], [9.919, 4.127, 10.296], [3.613, 1.873, 12.107], [1.498, 8.148, 5.193], [10.365, 4.466, 8.781], [9.294, 2.869, 13.901], [6.758, 9.815, 5.563], [2.825, 8.132, 7.404], [5.748, 3.497, 9.7], [8.307, 6.558, 8.074], [2.994, 7.885, 5.796], [3.97, 8.16, 9.814], [2.918, 0.575, 9.862], [3.941, 3.478, 12.067], [8.932, 0.849, 6.613], [10.494, 8.286, 12.203], [9.318, 9.075, 5.295], [3.603, 5.219, 6.874], [0.397, 2.699, 6.866], [4.455, 2.186, 7.261], [5.073, 0.924, 6.424], [4.378, 3.944, 10.537], [0.497, 4.724, 11.319], [5.297, 2.321, 8.66], [10.45, 8.149, 7.403], [1.056, 3.74, 7.974], [5.233, 7.819, 12.058], [9.045, 8.014, 8.232], [8.076, 9.159, 7.654], [2.089, 5.679, 23.747], [5.782, 1.712, 19.407], [9.085, 5.679, 23.743], [9.127, 8.32, 18.558], [7.858, 5.387, 15.603], [3.817, 5.885, 19.65], [0.477, 7.453, 18.325], [9.08, 3.248, 18.524], [9.078, 2.869, 23.803], [2.084, 0.428, 23.753], [0.336, 1.72, 23.381], [0.34, 0.467, 21.797], [6.033, 2.5, 17.578], [9.092, 9.558, 22.283], [9.09, 0.43, 23.755], [0.335, 3.193, 21.995], [3.837, 6.968, 23.379], [7.227, 4.038, 18.259], [5.643, 9.819, 20.175], [5.586, 8.118, 23.806], [7.232, 5.675, 19.679], [5.582, 0.428, 23.739], [2.189, 8.569, 18.468], [7.345, 0.461, 21.797], [2.088, 4.306, 22.276], [9.235, 4.516, 20.077], [3.824, 10.042, 18.345], [2.026, 1.83, 19.766], [7.46, 0.453, 19.708], [9.108, 1.824, 20.006], [9.082, 4.304, 22.277], [7.323, 5.715, 21.797], [0.503, 6.009, 19.796], [3.782, 0.988, 19.682], [4.991, 3.845, 16.313], [5.58, 4.308, 22.28], [2.089, 2.87, 23.804], [9.147, 9.722, 20.19], [2.087, 8.121, 23.805], [3.427, 4.91, 17.913], [9.049, 6.99, 20.013], [3.814, 7.456, 18.157], [7.341, 8.439, 21.994], [7.938, 10.149, 15.657], [5.582, 5.676, 23.758], [2.018, 4.672, 20.147], [3.825, 0.459, 21.792], [9.257, 2.487, 15.448], [5.588, 9.55, 22.276], [5.58, 2.869, 23.804], [2.207, 7.146, 20.047], [3.838, 8.435, 21.986], [7.402, 9.417, 18.361], [3.832, 1.719, 23.373], [0.368, 0.775, 19.669], [3.834, 3.183, 21.978], [5.498, 4.629, 20.184], [7.336, 6.968, 23.381], [0.34, 8.439, 21.984], [0.341, 5.716, 21.792], [7.33, 3.189, 21.984], [9.48, 0.761, 16.535], [0.34, 6.972, 23.375], [2.089, 9.556, 22.278], [3.841, 5.712, 21.795], [5.419, 8.722, 18.394], [1.894, 9.805, 20.07], [9.365, 7.374, 16.228], [7.332, 1.722, 23.375], [9.092, 8.118, 23.807], [10.293, 10.069, 18.003], [7.933, 1.556, 17.799], [4.206, 0.311, 13.859], [5.787, 8.971, 16.362], [2.511, 0.321, 14.62], [8.702, 6.053, 16.643], [9.129, 8.719, 14.964], [5.789, 7.06, 19.557], [6.351, 10.17, 15.566], [3.926, 2.447, 17.912], [3.565, 3.696, 17.002], [5.883, 0.983, 16.266], [2.433, 3.515, 16.064], [9.723, 5.015, 17.307], [0.056, 2.118, 17.732], [6.094, 5.001, 15.327], [2.013, 9.16, 16.498], [1.639, 9.74, 15.154], [7.814, 6.618, 17.844], [5.904, 10.168, 14.142], [0.125, 10.155, 15.19], [0.597, 3.531, 16.197]]}, "structure_after_r2SCAN": {"cell_angstrom": [10.5, 10.5, 29.0], "elements": "Si Si O O O Si O Si Si O O Si O O Si O O O O O O Si O O Si Si Si Si O O O Si O O O O Si O Si O O O O O Si O O O Si O O Si O Si O O Si O O O Si O Si O O O O O Si O Si O O O O Hf O Hf O Hf O O Hf O Hf Hf O O Hf O O O Hf O Hf O Hf O O O Hf O Hf O Hf Hf O Hf O O O O O O O O O O O O Hf O O O O Hf Hf O O Hf O O O Hf Hf Hf O Hf O O Hf O O O Li O O P Li O P O P O O O O Li O P O O O Li", "tags": "01101100010001111011011010111101100111011111110010010011101000001100010021211111222212222112121221111122111221211121212122121212122221222111221111111111111111111111", "positions_angstrom": [[5.265, 9.789, 6.249], [7.593, 5.736, 9.277], [0.958, 6.19, 13.462], [4.364, 3.748, 6.654], [8.608, 5.097, 10.388], [1.126, 4.749, 12.766], [2.082, 4.79, 7.305], [4.171, 7.804, 8.262], [0.012, 1.104, 6.976], [3.525, 9.868, 11.966], [4.382, 6.175, 7.982], [0.307, 8.926, 5.984], [2.952, 1.602, 7.459], [9.459, 1.523, 13.068], [9.229, 8.79, 11.266], [7.971, 3.629, 13.354], [6.783, 5.72, 12.395], [5.263, 8.869, 7.627], [9.774, 2.578, 10.681], [9.269, 10.405, 11.095], [6.665, 4.502, 8.775], [3.818, 8.346, 11.421], [1.785, 2.925, 9.2], [0.81, 10.486, 6.088], [10.047, 1.236, 11.602], [8.231, 9.89, 6.221], [1.242, 7.688, 12.954], [6.642, 7.154, 11.647], [2.686, 4.332, 12.635], [1.146, 0.894, 11.722], [0.596, 0.721, 8.474], [6.743, 4.082, 12.427], [0.196, 3.748, 13.611], [3.448, 6.298, 5.613], [4.139, 8.991, 5.323], [7.861, 8.198, 11.941], [2.736, 0.704, 11.482], [6.748, 3.228, 11.006], [2.056, 1.378, 8.792], [2.528, 7.546, 11.968], [9.381, 8.169, 9.792], [1.496, 8.577, 14.258], [6.65, 6.816, 10.054], [5.248, 3.758, 13.027], [9.941, 4.17, 10.312], [3.588, 1.932, 12.09], [1.498, 8.148, 5.193], [10.365, 4.466, 8.781], [9.33, 2.907, 13.901], [6.758, 9.815, 5.563], [2.825, 8.132, 7.404], [5.764, 3.495, 9.712], [8.307, 6.558, 8.074], [2.994, 7.885, 5.796], [3.927, 8.155, 9.814], [2.906, 0.59, 9.874], [3.95, 3.522, 12.061], [8.932, 0.849, 6.613], [10.47, 8.319, 12.182], [9.318, 9.075, 5.295], [3.603, 5.219, 6.874], [0.397, 2.699, 6.866], [4.455, 2.186, 7.261], [5.073, 0.924, 6.424], [4.396, 3.97, 10.526], [0.549, 4.831, 11.262], [5.297, 2.321, 8.66], [10.45, 8.149, 7.403], [1.056, 3.74, 7.974], [5.219, 7.824, 12.041], [9.045, 8.014, 8.232], [8.076, 9.159, 7.654], [2.026, 5.974, 23.912], [5.722, 1.959, 19.512], [9.021, 5.974, 23.909], [9.069, 8.595, 18.744], [7.731, 5.66, 15.745], [3.762, 6.166, 19.807], [0.397, 7.716, 18.481], [8.992, 3.525, 18.683], [9.014, 3.165, 23.968], [2.02, 0.724, 23.918], [0.272, 2.016, 23.546], [0.276, 0.762, 21.962], [5.975, 2.737, 17.688], [9.028, 9.853, 22.449], [9.026, 0.725, 23.92], [0.272, 3.488, 22.16], [3.773, 7.264, 23.544], [7.133, 4.289, 18.416], [5.556, 10.101, 20.328], [5.523, 8.414, 23.971], [7.161, 5.946, 19.839], [5.519, 0.724, 23.905], [2.119, 8.846, 18.608], [7.281, 0.757, 21.962], [2.024, 4.602, 22.441], [9.153, 4.808, 20.222], [3.749, 10.307, 18.461], [1.977, 2.123, 19.927], [7.397, 0.736, 19.873], [9.032, 2.1, 20.157], [9.019, 4.599, 22.442], [7.259, 6.01, 21.962], [0.452, 6.304, 19.974], [3.711, 1.228, 19.836], [4.91, 4.069, 16.421], [5.516, 4.604, 22.445], [2.026, 3.166, 23.969], [9.101, 10.012, 20.343], [2.023, 8.416, 23.97], [3.442, 5.156, 18.079], [8.977, 7.29, 20.193], [3.748, 7.731, 18.326], [7.278, 8.734, 22.159], [7.934, 10.364, 15.845], [5.518, 5.972, 23.923], [1.955, 4.972, 20.292], [3.761, 0.755, 21.957], [9.331, 2.629, 15.468], [5.524, 9.846, 22.441], [5.516, 3.164, 23.969], [2.142, 7.451, 20.195], [3.774, 8.731, 22.152], [7.345, 9.701, 18.533], [3.768, 2.015, 23.538], [0.324, 1.071, 19.844], [3.77, 3.478, 22.144], [5.432, 4.921, 20.351], [7.272, 7.264, 23.546], [0.276, 8.734, 22.149], [0.278, 6.012, 21.957], [7.266, 3.484, 22.15], [9.471, 1.005, 16.706], [0.276, 7.268, 23.54], [2.025, 9.852, 22.443], [3.778, 6.008, 21.96], [5.356, 9.0, 18.551], [1.864, 10.108, 20.223], [9.319, 7.586, 16.327], [7.269, 2.018, 23.54], [9.028, 8.414, 23.972], [10.315, 10.334, 18.167], [7.894, 1.83, 17.91], [4.221, 0.345, 13.976], [5.764, 9.205, 16.523], [2.494, 0.332, 14.614], [8.621, 6.302, 16.767], [9.12, 8.981, 15.155], [5.745, 7.344, 19.698], [6.355, 10.383, 15.716], [3.863, 2.678, 18.031], [3.506, 3.944, 17.157], [5.863, 1.213, 16.363], [2.34, 3.808, 16.254], [9.616, 5.226, 17.395], [-0.016, 2.414, 17.883], [5.965, 5.348, 15.547], [1.998, 9.255, 16.565], [1.58, 9.833, 15.235], [7.78, 6.878, 17.995], [5.951, 10.328, 14.278], [0.107, 10.347, 15.347], [0.506, 3.776, 16.441]]}, "run_times": ["melt and quench of 2 cells with the learned potential PET-MAD, 64 runs (164 atoms): 2,331 to 5,961 s each on 4 vCPUs (AMD EPYC, Intel Xeon).", "r²SCAN relaxation, 128 runs (164 atoms): 110 to 1,378 s each on 16 vCPUs (AMD EPYC, Intel Xeon).", "HSE06 single point, 4 runs (164 atoms): 411 to 694 s each on 16 vCPUs (AMD EPYC, Intel Xeon)."]}